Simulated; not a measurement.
{"what": "The least recoil energy that knocks O off a surface, as in sputtering and in the ion step of plasma atomic layer etching", "surface": "fluorinated bixbyite In₂O₃(111), with 3.4 bridging F per nm²", "kick": "It's given to the O atom, along the outward normal.", "series": "Other records change the material, its ending, the modifier, its coverage, the kicked atoms or the angle.", "method": "Born–Oppenheimer molecular dynamics in plane-wave PAW DFT, with r²SCAN in VASP, a cutoff of 400 eV and no dipole correction. It has Γ alone, Gaussian smearing of 0.08 eV, whose free energy it follows, and the PAW files F, In_d and O.", "search": "The kicked atoms are given one common velocity, and the rest start still, at 0 K. Velocity Verlet moves them on VASP's forces, with no thermostat and a time step that keeps each move under about 0.1 Å. As bonds stretch, the electrons are solved again from spin-polarised starts, and a lower state is taken. A trial near the threshold then goes back to about where that state became the lower. The energy that it still gains is added to the outward motion of the kicked atoms and their ligands. A trial ends once the leading atom has turned back, or has come clear, with whatever it carries, by 2.5 Å more than the covalent radii's sum and at least 4 Å, or by 0.8 Å less once it's over the whole slab and pulled by under 0.2 eV/Å. One that does neither in 1.6 ps or 700 steps, or that nears the slab's next image, counts as not leaving. One that is clear counts as leaving if it has energy to spare. That is its kinetic energy along the normal, less the binding that remains and the numerical drift of the total energy, of which a hot molecule, or one with atoms that weren't kicked, is charged only its rise's share. The binding comes from the slab and the fragment calculated apart, each neutral and as it stands. Kicks are tried until one that takes it off and one that doesn't lie within 6%. That assumes that a stronger kick never does less, which can fail where the atom runs into others or can take them with it. Where that seemed likely, a weaker kick was tried too.", "limits": "This is one site and one direction, and counts only the first flight. What leaves is taken to be neutral, and the electrons stay in their lowest state that was found. Their total spin is free to change, which a real flight may be too quick for, and would then cost more. There are no vibrations, which would spread the threshold, and no spin–orbit coupling, which would lower it for a heavy open-shell atom. It isn't the ion energy at which sputtering begins, since an ion passes on only part of its energy, and that has to be turned outwards.", "check_against_measurements": "Three thresholds in r²SCAN were checked against electron-beam damage. A threshold's largest part is the energy to free an atom, which was checked by 24 elements' cohesive energies, without zero-point or spin–orbit terms. In r²SCAN those are a mean of 0.36 eV (6%) off, and the differences between elements 0.51 eV (25%), of which 94% have the right sign. The three thresholds meet the marks that were set beforehand, and those differences miss theirs, of 20%. Neither check has a surface of this sort, so it's unchecked.", "slab": "In₄₈F₁₂O₆₆, over 178 Å². The slab was cut from the bulk crystal, with 3 trilayers, of which the lowest is held. Some of the top layer's O were each exchanged for two F, at places that were sought with the learned potential PET-MAD and ranked in r²SCAN+rVV10. Its back has the same ending, which is held too. Its lattice is r²SCAN+rVV10's, from our DFT code. Its free atoms were relaxed in r²SCAN in VASP, to a largest force of 0.04 eV/Å.", "threshold_in_r²SCAN": {"eV": 7.97, "between_eV": [7.754, 8.18], "found": "as the middle of those two kicks, to within 2.7%", "the_O_leaves_just_above_it_as": "O", "ratio_to_the_frozen_removal_energy": 1.22}, "the_kicked_atoms": {"about": "In r²SCAN, before the kick. Bonds are judged by distance, up to 1.25 times the covalent radii's sum, but none is counted between a compound's cations, and only one for an H on a non-metal. Bader's charges scatter by about 0.1 e between like atoms.", "kicked_mass_Da": 16.0, "depth_of_the_O_under_the_highest_atom_Å": 1.83, "bonds_to_the_rest_Å": {"O–In": [2.07, 2.21, 2.27, 2.4]}, "Bader_charges_e": {"the_kicked_O": -1.26, "mean_of_the_atoms_that_hold_it": {"In": 1.91}}, "the_slab's_gap_on_these_k_points_eV": 1.75}, "frozen_removal_energy": {"about": "The energy to take the kicked atoms far away with every atom frozen, theirs and the slab's, as single points on the r²SCAN structure. The slab and the free atoms are each neutral, and each the lowest that a few starting spins led to. The other methods start from r²SCAN's electronic states, and only rVV10 has long-range dispersion. Nothing relaxes, so it's more than a desorption energy.", "eV": {"r²SCAN": 6.55, "r²SCAN+rVV10": 6.64, "PBEsol": 6.58, "RPBE": 5.69, "HSE06": 6.29}, "the_methods": "agree that it costs energy", "spread_eV": 0.95, "spread_%_of_r²SCAN's": 14.5, "moments_in_r²SCAN_μB": {"free O": 2, "the slab that is left": 0.0}}, "trials_in_r²SCAN": [{"kick_eV": 7.754, "outcome": "the O turned back", "after_fs": 200, "steps_calculated": 87, "highest_rise_Å": 4.03, "gained_by_changes_of_spin_state_eV": 0.05, "drift_of_the_total_energy_%_of_the_kick": 1.6}, {"kick_eV": 8.18, "outcome": "O leaves", "after_fs": 79, "steps_calculated": 50, "highest_rise_Å": 4.01, "kinetic_energy_along_the_normal_eV": 0.56, "binding_that_remains_eV": 0.11, "spare_eV": 0.38, "gained_by_changes_of_spin_state_eV": 0.1, "drift_of_the_total_energy_%_of_the_kick": 0.9}, {"kick_eV": 9.473, "outcome": "O leaves", "after_fs": 57, "steps_calculated": 46, "highest_rise_Å": 4.01, "kinetic_energy_along_the_normal_eV": 2.04, "binding_that_remains_eV": 0.11, "spare_eV": 1.86, "gained_by_changes_of_spin_state_eV": 0.24, "drift_of_the_total_energy_%_of_the_kick": 0.8}], "the_slowest_flight_that_left": {"about": "In r²SCAN, after the kick of 8.18 eV. The rise, the kinetic energy and the pull are along the normal, for the centre of mass of the kicked atoms with any ligands that hung on them, less any that have broken away. Their moment is that within the PAW spheres, which hold only part of it.", "columns": ["fs", "rise_Å", "kinetic_energy_eV", "the_cell's_potential_energy_eV", "pull_back_eV_per_Å", "moment_μB"], "rows": [[5.48, 0.54, 7.72, 0.48, 1.53, 0.0], [11.25, 1.07, 6.49, 1.63, 3.08, 0.0], [16.58, 1.52, 4.89, 3.02, 4.08, 0.0], [24.33, 2.04, 2.74, 4.79, 3.61, 0.54], [34.35, 2.54, 1.7, 5.68, 1.47, 1.17], [46.35, 3.03, 1.1, 6.16, 0.99, 1.31], [62.97, 3.56, 0.71, 6.37, 0.48, 1.43], [79.06, 4.01, 0.56, 6.54, 0.19, 1.5]], "hardest_pull_eV_per_Å": 4.33, "at_a_rise_of_Å": 1.86, "as_O_comes_clear": {"angle_from_the_normal_deg": 36, "kinetic_energy_of_its_sideways_motion_eV": 0.3, "kinetic_energy_of_the_slab_eV": 0.85, "largest_move_of_an_atom_of_the_slab_Å": 0.39}}, "least_energy_of_a_particle_that_could_give_the_kick": {"about": "By the kinematics of one elastic head-on collision, from the r²SCAN threshold. They hold only for one direct hit from behind the atom, as by an electron that has crossed a thin foil, and aren't thresholds for a plasma's ions.", "an_ion_eV": {"He": 12.4, "Ne": 8.07, "Ar": 9.75, "Kr": 14.8, "Xe": 20.6}, "an_electron_keV": 55.1}, "tests_of_the_method": {"The frozen removal energy in r²SCAN on a shifted 2×2 mesh": {"eV": 6.76, "difference_eV": 0.21, "difference_%": 3.2}}, "structure": {"about": "In Å, with atoms counted from 0.", "cell": [[14.324, 0.0, 0.0], [-7.162, 12.405, 0.0], [0.0, 0.0, 22.6]], "symbols": ["F", "F", "F", "F", "F", "F", "O", "O", "O", "O", "O", "O", "O", "O", "O", "In", "In", "In", "In", "In", "In", "In", "In", "In", "In", "In", "In", "In", "In", "In", "In", "O", "O", "O", "O", "O", "O", "O", "O", "O", "O", "O", "O", "O", "O", "O", "O", "O", "O", "O", "O", "O", "O", "O", "O", "In", "In", "In", "In", "In", "In", "In", "In", "In", "In", "In", "In", "In", "In", "In", "In", "O", "O", "O", "O", "O", "O", "O", "O", "O", "O", "O", "O", "O", "O", "O", "O", "O", "O", "O", "O", "O", "O", "O", "O", "In", "In", "In", "In", "In", "In", "In", "In", "In", "In", "In", "In", "In", "In", "In", "In", "O", "O", "O", "O", "O", "O", "O", "O", "O", "F", "F", "F", "F", "F", "F"], "positions": [[5.206, 8.733, 2.0], [12.12, 3.526, 2.0], [4.151, 0.143, 2.001], [1.662, 9.144, 2.285], [-1.592, 9.274, 2.285], [-0.077, 6.39, 2.285], [0.23, 12.391, 2.653], [3.451, 6.006, 2.653], [-3.689, 6.41, 2.653], [7.274, 6.145, 2.839], [8.844, 3.03, 2.839], [5.36, 3.228, 2.839], [8.93, 9.038, 2.889], [10.521, 0.148, 2.889], [2.026, 3.216, 2.889], [3.485, 8.084, 3.189], [-1.586, 11.382, 3.19], [-1.907, 5.341, 3.19], [5.366, 5.315, 3.258], [9.079, 5.097, 3.258], [7.034, 1.99, 3.258], [10.812, 2.217, 3.339], [6.994, 8.256, 3.339], [3.672, 1.93, 3.34], [-0.003, 8.269, 3.432], [1.789, 11.287, 3.535], [1.715, 5.209, 3.535], [-3.512, 8.311, 3.536], [-5.401, 10.977, 3.654], [5.042, 11.591, 3.654], [0.352, 2.24, 3.654], [12.827, 1.309, 3.797], [6.772, 10.455, 3.797], [1.878, 0.639, 3.798], [3.502, 10.012, 4.106], [-3.265, 10.432, 4.107], [-0.246, 4.362, 4.107], [5.2, 7.438, 4.201], [5.278, 0.785, 4.202], [11.001, 4.179, 4.202], [1.661, 7.307, 4.317], [-0.001, 10.191, 4.318], [-1.668, 7.31, 4.318], [7.315, 2.242, 5.343], [5.44, 4.944, 5.343], [8.718, 5.217, 5.343], [10.549, 1.846, 5.556], [3.481, 2.341, 5.555], [7.445, 8.213, 5.557], [1.931, 4.874, 5.725], [-3.91, 8.291, 5.726], [1.971, 11.643, 5.726], [0.288, 2.02, 5.845], [5.263, 11.647, 5.846], [-5.562, 11.14, 5.845], [10.494, 4.055, 6.22], [5.423, 1.284, 6.221], [5.559, 7.062, 6.22], [6.885, 10.179, 6.18], [2.06, 0.874, 6.178], [12.531, 1.349, 6.181], [7.156, 4.134, 6.396], [-0.005, 4.139, 6.332], [3.574, 10.332, 6.331], [-3.58, 10.335, 6.331], [3.82, 4.212, 6.503], [8.756, 1.206, 6.505], [8.897, 6.981, 6.505], [1.785, 6.924, 6.49], [0.271, 10.49, 6.49], [-2.061, 7.394, 6.49], [1.89, 9.024, 6.821], [-0.294, 6.254, 6.819], [-1.603, 9.532, 6.819], [-3.259, 12.371, 6.962], [5.179, 9.038, 6.965], [-1.929, 3.397, 6.964], [3.76, 6.425, 7.159], [10.843, 5.932, 7.16], [6.876, 0.046, 7.16], [5.596, 3.034, 7.418], [8.889, 3.331, 7.416], [6.988, 6.034, 7.418], [1.663, 0.974, 8.331], [7.171, 10.476, 8.333], [12.649, 0.957, 8.335], [3.332, 4.08, 8.514], [9.026, 7.476, 8.515], [9.12, 0.849, 8.516], [0.252, 3.928, 8.559], [-3.889, 10.218, 8.56], [3.631, 10.661, 8.559], [-1.872, 7.63, 8.867], [0.38, 10.211, 8.868], [1.489, 6.97, 8.869], [-0.351, 6.034, 9.022], [2.11, 9.087, 9.025], [-1.764, 9.691, 9.021], [-3.663, 12.354, 9.148], [-1.71, 3.058, 9.149], [5.367, 9.398, 9.15], [0.0, 0.0, 9.198], [10.649, 6.344, 9.374], [7.328, 0.008, 9.374], [3.503, 6.053, 9.375], [7.277, 6.283, 9.511], [5.237, 3.161, 9.512], [8.961, 2.958, 9.51], [1.893, 2.926, 9.5], [8.748, 9.3, 9.498], [10.84, 0.178, 9.499], [-2.017, 5.056, 9.812], [3.792, 8.132, 9.814], [-1.778, 11.624, 9.811], [8.964, 5.052, 9.93], [5.462, 5.238, 9.932], [7.052, 2.115, 9.931], [10.893, 2.252, 10.071], [3.662, 1.842, 10.071], [6.925, 8.309, 10.072], [0.058, 1.88, 10.384], [5.51, 11.503, 10.381], [-5.558, 11.425, 10.381], [-4.126, 8.145, 10.701], [2.173, 4.757, 10.702], [1.957, 11.904, 10.701]], "held_atoms": [0, 1, 2, 3, 4, 5, 6, 7, 8, 9, 10, 11, 12, 13, 14, 15, 16, 17, 18, 19, 20, 21, 22, 23, 24, 25, 26, 27, 28, 29, 30, 31, 32, 33, 34, 35, 36, 37, 38, 39, 40, 41, 42], "kicked_atoms": [92], "direction_of_the_kick": [0, 0, 1], "moves_of_over_0.2_Å_by_the_end_of_the_trial_at_8.18_eV": {"O 92": [0.89, 0.73, 4.01], "In 97": [0.02, -0.13, 0.31], "F 123": [-0.23, -0.14, 0.28]}}, "run_times": ["r²SCAN relaxation in VASP (126 atoms): 1,113 s on 32 vCPUs (AMD EPYC).", "single point in VASP (r²SCAN), 6 runs (125 to 126 atoms): 167 to 879 s each on 32 vCPUs (AMD EPYC, Intel Xeon).", "single points of a free atom or molecule in VASP, in several spin states (r²SCAN) (1 atoms): 37 s on 16 vCPUs (AMD EPYC).", "a leg of a r²SCAN trajectory in VASP, 11 runs (126 atoms): 3,811 to 6,039 s each on 32 vCPUs (AMD EPYC, Intel Xeon).", "single points in VASP (r²SCAN, r²SCAN+rVV10, PBEsol, RPBE), 2 runs (125 to 126 atoms): 310 to 355 s each on 32 vCPUs (AMD EPYC).", "single points of a free atom or molecule in VASP, in several spin states (r²SCAN, r²SCAN+rVV10, PBEsol, RPBE) (1 atoms): 45 s on 16 vCPUs (AMD EPYC).", "r²SCAN single point in VASP, with Bader's charges by critic2 (126 atoms): 297 s on 32 vCPUs (AMD EPYC).", "single points in VASP (r²SCAN, HSE06), 2 runs (125 to 126 atoms): 1,625 to 1,641 s each on 32 vCPUs (AMD EPYC).", "single points of a free atom or molecule in VASP, in several spin states (r²SCAN, HSE06) (1 atoms): 55 s on 16 vCPUs (AMD EPYC)."]}